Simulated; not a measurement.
{"formula": "ZrNb2", "space_group": "P6_3/mmc", "property": "relaxed structure and formation energy", "method": {"name": "r²SCAN", "program": "dft", "known_error": "On alloys and other crystals with few anions or none in our tests, it missed measured formation enthalpies by 0.05 eV per atom and volumes by 1.5% on average. Its competing phases and elements may have used any of our builds. Put on one zero, their energies agreed within 0.13 meV per atom in nine of ten, but about one magnetic run in fifty ended in another state."}, "notes": ["A learned potential took the relaxation's first steps, and DFT finished it. No distortion of lower symmetry was looked for, except any that an order of spins or orbitals brings, so the crystal may be unstable against one.", "The hull is built from a list of measured and predicted phases of these elements, in the same method. Most of those were relaxed by a learned potential and then loosely by DFT, which in a few left the potential's cell as it was.", "In our tests the cohesive energies of 22 transition metals missed by 0.4 eV per atom on average, and a compound carries its elements' errors in proportion.", "The states at the Fermi level are averaged over about 0.1 eV.", "A label such as Nb1 counts that element's sites, in the structure's order.", "The formation energy is relative to ω-Zr (lower in r²SCAN than its usual form) and bcc Nb."], "structure": {"cell": {"a": 5.579, "c": 8.922}, "sites": [["Zr", "4f", "1/3", "2/3", 0.0634], ["Nb", "2a", 0, 0, 0], ["Nb", "6h", 0.8287, 0.6574, 0.25]], "relaxed_in": "r²SCAN", "before_relaxation": {"source": "a calculated one from the Open Quantum Materials Database", "space_group": "P6_3/mmc", "cell": {"a": 5.588, "c": 8.972}, "sites": [["Zr", "4f", "1/3", "2/3", 0.0634], ["Nb", "2a", 0, 0, 0], ["Nb", "6h", 0.8289, 0.6578, 0.25]]}}, "values": {"formation_energy_eV_per_atom": 0.026, "energy_above_hull_meV_per_atom": 26, "cohesive_energy_eV_per_atom": 6.16, "band_gap_eV": 0.0, "states_at_fermi_level_per_eV_per_atom": 1.36, "unenhanced_sommerfeld_coefficient_mJ_per_K2_per_mol_of_atoms": 3.21, "density_g_per_cm3": 7.65, "volume_Å3_per_atom": 20.04, "magnetic_order": "none", "dimensions_of_bonding": 3, "is_polar": false, "nearest_neighbours_Å": {"Nb–Nb": 2.71, "Zr–Nb": 3.2}, "neighbours": {"Zr": "12 Nb (3 at 3.20, 6 at 3.25 and 3 at 3.27 Å) and 4 Zr (1 at 3.33 and 3 at 3.41 Å)", "Nb1": "6 Nb at 2.78 Å and 6 Zr at 3.27 Å [icosahedron]", "Nb2": "6 Nb (2 at 2.71, 2 at 2.78 and 2 at 2.87 Å) and 6 Zr (2 at 3.20 and 4 at 3.25 Å) [icosahedron]"}, "lowest_mixture_of_other_formulas": [{"formula": "Nb", "share_of_atoms": 0.667}, {"formula": "Zr", "share_of_atoms": 0.333}], "energy_above_that_mixture_meV_per_atom": 26}, "notes_on_the_results": {"notes": ["Another structure of this formula, one from OQMD in space group P6_3/mmc too but with its atoms arranged differently, lies 14 meV per atom above the crystal.", "The relaxed crystal is itself among the listed phases, one built by analogy with a form of ZrV₂.", "No lower state came from starting with parallel or opposed spins."]}, "run_times": {"relaxation_and_ground_state": ["The learned potential PET-MAD, first guess at the structure, which DFT may not use (12 atoms): 16 s on 4 vCPUs (AMD EPYC).", "r²SCAN single point, 15 runs (12 atoms): from 10 s (196 k-points, light settings) to 29 s (196 k-points, spin-polarised, light settings) on 4 vCPUs (AMD EPYC), summing to 4.8 min.", "r²SCAN single point, 3 runs (spin-polarised, light settings): from 18 s (12 atoms, 196 k-points) to 31 s (24 atoms, 96 k-points) on 16 vCPUs (AMD EPYC), summing to 75 s.", "r²SCAN relaxation (12 atoms, 245 k-points, 5 steps): 7 s on 16 vCPUs (AMD EPYC).", "r²SCAN single point with band energies (12 atoms, 245 k-points, bands at 95 k-points): 9 s on 16 vCPUs (AMD EPYC).", "Together these used 44 vCPU-minutes."]}}